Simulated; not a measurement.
{"formula": "BaIrCu2", "space_group": "R-3m", "property": "electric field gradients and quadrupole couplings", "method": {"name": "r²SCAN", "program": "dft", "known_error": "These runs use's own PAW data, which differ from the ground state's."}, "notes": ["The gradients are for atoms at rest. Vzz is the tensor's principal value of largest size. A coupling is the size of eQVzz/h, for the isotope's tabulated quadrupole moment Q (Stone, IAEA, INDC(NDS)-0833, 2021).", "Spin–orbit coupling is left out, which can move the gradients at and beside Ir. In our tests it moved some heavy elements' by next to nothing, and Bi's in Bi₂Se₃ by over half."], "caution": "Some of these results are doubtful; see the notes after them.", "structure": {"cell": {"a": 4.297, "c": 16.187}, "sites": [["Ba", "3a", 0, 0, 0], ["Ir", "3b", 0, 0, 0.5], ["Cu", "6c", 0, 0, 0.1854]], "relaxed_in": "r²SCAN", "starting_structure": "a calculated one from the Alexandria database"}, "values": {"sites": {"Ba": {"Vzz_1e21_V_per_m2": -17.5, "asymmetry": 0.0, "isotope": "137Ba", "quadrupole_coupling_size_MHz": 99.6, "highest_NQR_line_MHz": 49.8}, "Ir": {"Vzz_1e21_V_per_m2": 18.5, "asymmetry": 0.0, "Vzz_axis": "along c", "isotope": "191Ir", "quadrupole_coupling_size_MHz": 365, "highest_NQR_line_MHz": 183}, "Cu": {"Vzz_1e21_V_per_m2": 4.86, "asymmetry": 0.0, "isotope": "63Cu", "quadrupole_coupling_size_MHz": 25.8, "highest_NQR_line_MHz": 12.9}}}, "ground_state": {"method": "r²SCAN", "program": "dft", "energy_above_hull_meV_per_atom": 75, "magnetic_order": "none"}, "notes_on_the_results": {"notes": ["By Löwdin's projections in the DFT code, Ir's d orbitals hold 8.37 electrons, and dxy + dx²−y² − (dxz + dyz)/2 − dz² is −0.28, with z along the axis of Vzz. These counts move charge from anions to cations, so they compare only between sites with like neighbours, and to about 0.03 electron. A positive imbalance makes Vzz more positive, but uneven p orbitals, which aren't counted, often outweigh it.", "The gradient at Ir is less sure than the known error says.", "At Ba and Cu, a coarser mesh of k-points may change the gradient by up to a quarter, or by 0.04 × 10²¹ V/m² where it is small."]}, "run_times": {"this_property": ["r²SCAN single point with electric field gradients (4 atoms, 12,544 k-points): 4.0 min on 4 vCPUs (Intel Xeon).", "r²SCAN single point with electric field gradients on a coarser k-mesh as a check (4 atoms, 5,324 k-points): 43 s on 4 vCPUs (Intel Xeon).", "r²SCAN single point (4 atoms, 2,560 k-points): 24 s on 4 vCPUs (AMD EPYC).", "Together these used 20 vCPU-minutes."]}}